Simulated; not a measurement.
{"formula": "RhGa3", "space_group": "P4_2/mnm", "property": "Seebeck coefficient against doping and temperature", "of": {"carriers": "electrons"}, "method": {"name": "Boltzmann equation at a constant relaxation time, on HSE06's bands with spin–orbit coupling, as our own script fitted them to its levels and r²SCAN's", "program": "The DFT code and BoltzTraP2 26.3.1", "known_error": "In our tests on five undoped semimetals at 300 K, it had the wrong sign in two, and missed the measured coefficients by 8 to 79 μV/K, while it gave another, Fe₂VAl, a false gap of about 1 eV. In later tests with the DFT code on ScAs and WSi₂, whose bands overlap by over 1 eV, it had the right signs, and missed their small coefficients by up to 7 μV/K. Our only test on a doped crystal whose bands overlap by over 0.1 eV in r²SCAN was Cu₃SbSe₄, which is really a semiconductor, and there it missed measured coefficients by up to 370 μV/K."}, "notes": ["BoltzTraP2 interpolated the bands from 618 k-points that symmetry leaves distinct, and misses further points near the edges by about 3 meV.", "Each mass is that of one parabolic band with as many electrons and the same conductivity or Seebeck coefficient. Those are of the electrons alone, and count the undoped crystal's own among them.", "The values without an axis are for grains of all orientations side by side.", "While one sign of carrier conducts, the coefficient depends on how the relaxation time changes with energy, and not on its length. The second set of values has scattering in proportion to the density of states, which in doped crystals missed measurements by more, nearly always falling short, and sometimes had the wrong sign. Among undoped semimetals it had the measured sign in CoSi, NbP, NbAs, TaAs and ScAs, but on r²SCAN's bands not in Fe₂VAl.", "Doping only moves the Fermi level in the static crystal's bands, which is crude at 10²¹ per cm³. Phonon drag and polarons are left out, and whether the crystal can be so doped or so heated isn't calculated."], "caution": "Some of these results are doubtful; see the notes after them.", "structure": {"cell": {"a": 6.482, "c": 6.58}, "sites": [["Rh", "4f", 0.1597, 0.1597, 0], ["Ga", "4c", 0, 0.5, 0], ["Ga", "8j", 0.357, 0.357, 0.2489]], "relaxed_in": "r²SCAN", "starting_structure": "a calculated one from the Materials Project"}, "values": {"net_doping_per_cm3": [1e+18, 1e+19, 1e+20, 1e+21], "seebeck_coefficient_microvolt_per_K": {"300 K": [8, 7, 5, -15], "600 K": [4, 4, 1, -25], "900 K": [-3, -4, -6, -30]}, "seebeck_coefficient_with_scattering_by_density_of_states_microvolt_per_K": {"300 K": [-24, -24, -25, -21], "600 K": [-32, -32, -34, -35], "900 K": [-41, -41, -42, -39]}, "seebeck_coefficient_by_axis_microvolt_per_K": {"a": {"300 K": [-13, -14, -14, -21], "600 K": [-32, -32, -33, -37], "900 K": [-49, -49, -49, -50]}, "c": {"300 K": [28, 28, 24, -5], "600 K": [39, 39, 36, -4], "900 K": [40, 40, 38, 0]}}, "conductivity_over_relaxation_time_1e18_per_ohm_m_s": {"300 K": [85, 85, 84, 100], "600 K": [91, 91, 91, 100], "900 K": [97, 97, 97, 110]}, "conductivity_over_relaxation_time_by_axis_1e18_per_ohm_m_s": {"a": {"300 K": [63, 63, 64, 93], "600 K": [66, 67, 68, 96], "900 K": [71, 71, 73, 99]}, "c": {"300 K": [130, 130, 120, 110], "600 K": [140, 140, 140, 120], "900 K": [150, 150, 140, 130]}}, "undoped_seebeck_coefficient_microvolt_per_K": {"300 K": 8, "600 K": 4, "900 K": -3}, "undoped_seebeck_coefficient_with_scattering_by_density_of_states_microvolt_per_K": {"300 K": -24, "600 K": -32, "900 K": -41}, "undoped_seebeck_coefficient_by_axis_microvolt_per_K": {"a": {"300 K": -13, "600 K": -32, "900 K": -49}, "c": {"300 K": 28, "600 K": 39, "900 K": 40}}, "undoped_conductivity_over_relaxation_time_1e18_per_ohm_m_s": {"300 K": 85, "600 K": 91, "900 K": 97}, "undoped_conductivity_over_relaxation_time_by_axis_1e18_per_ohm_m_s": {"a": {"300 K": 63, "600 K": 66, "900 K": 71}, "c": {"300 K": 130, "600 K": 140, "900 K": 150}}, "undoped_carriers_of_each_sign_per_cm3": {"300 K": 5.5e+20, "600 K": 6.1e+20, "900 K": 6.9e+20}, "fermi_level_above_the_conduction_band_bottom_eV": {"300 K": [0.35, 0.35, 0.37, 0.51], "600 K": [0.36, 0.36, 0.38, 0.51], "900 K": [0.37, 0.37, 0.39, 0.52]}, "conductivity_mass_in_electron_masses": {"300 K": [0.38, 0.38, 0.39, 0.39], "600 K": [0.39, 0.39, 0.39, 0.39], "900 K": [0.39, 0.39, 0.39, 0.4]}, "seebeck_mass_in_electron_masses": {"300 K": [0.89, 0.89, 0.9, 1.0], "600 K": [0.94, 0.94, 0.94, 0.98], "900 K": [0.95, 0.95, 0.95, 0.94]}, "highest_power_factor_over_relaxation_time_1e10_W_per_m_K2_s": {"300 K": 2.2, "600 K": 6.2, "900 K": 10}, "doping_at_that_power_factor_per_cm3": {"300 K": 1e+21, "600 K": 1e+21, "900 K": 1e+21}, "seebeck_coefficient_at_that_power_factor_microvolt_per_K": {"300 K": -15, "600 K": -25, "900 K": -30}, "overlap_of_these_bands_eV": 0.78}, "ground_state": {"method": "r²SCAN", "program": "dft", "energy_above_hull_meV_per_atom": 16, "magnetic_order": "none"}, "notes_on_the_results": {"notes": ["The bands are r²SCAN's, corrected by a fit to HSE06's own levels at 60 k-points. Near the edges the fit misses a point that is left out of it by about 24 meV, on average.", "The bands have an overlap of 0.78 eV, against an overlap of 0.56 eV in r²SCAN with spin–orbit coupling. A narrow gap or an overlap can change much with the method, and these results with it.", "Within 0.3 eV of their bottom, the conduction bands have minima at Γ (one valley) and at Γ (one valley, 0.18 eV higher). Near the conduction band's bottom the fit misses one of HSE06's own levels by 37 meV, so a valley there may be only the fit's, and the electrons' masses and coefficients may be well off.", "If the real crystal has a gap, even HSE06 may leave it too narrow or closed, since the structure was relaxed without one, which can move the bonds that set it.", "The undoped crystal's own electrons and holes change the coefficient by 10 μV/K or more up to 10²¹ per cm³ at 300 K, up to 10²¹ at 600 K and up to 10²¹ at 900 K, and the second set's often at heavier doping and lower temperature too. Those values, of which some even have their sign reversed, hang on the overlap, and on giving electrons and holes the same relaxation time.", "The undoped values hang on the overlap, and the coefficient above all on the assumption that electrons and holes have the same relaxation time. At 300 and 600 K the two sets disagree even in its sign, so the bands alone don't settle it.", "The highest power factor is sought among the dopings of 10¹⁷ to 10²¹ per cm³ that give the coefficient the carriers' own sign, and leave the Fermi level within 0.5 eV of the overlap. At 300, 600 and 900 K it is still rising at one of those limits. At 300, 600 and 900 K its coefficient is under 100 μV/K in size, so the carriers' own conduction of heat would leave a poor thermoelectric.", "The remaining notes are on the crystal's structure and ground state.", "Another structure of this formula, in space group Cmcm, lies 16 meV per atom below the crystal."]}, "run_times": {"this_property": ["r²SCAN+SOC single point with band energies, 15 runs (16 atoms, 200 k-points): from 17 s (bands at 5 k-points) to 54 s (bands at 63 k-points) on 16 vCPUs (AMD EPYC), summing to 10 min.", "Gaussian-process model of a hybrid's correction to the bands, 5 runs: 2 s each on 4 vCPUs (AMD EPYC), summing to 10 s.", "HSE06+SOC single point with band energies, 9 runs (16 atoms, 3×3×3 k-mesh, bands at 6 k-points, light settings): 83 s to 1.8 min each on 32 vCPUs (AMD EPYC), summing to 14 min.", "BoltzTraP2, band interpolation and Boltzmann transport (16 atoms, 16 bands, 618 irreducible k-points): 12 s on 4 vCPUs (AMD EPYC).", "BoltzTraP2, band interpolation and search for valleys (16 atoms, 16 bands, 618 irreducible k-points): 8 s on 4 vCPUs (AMD EPYC).", "Together these used 10 vCPU-hours."]}}